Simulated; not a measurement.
{"formula": "YCuSi", "space_group": "P-6m2", "property": "optical response and colour of a metal", "method": {"name": "r²SCAN", "program": "dft", "known_error": "In our tests on 21 metals, its reflectance near 633 nm missed the measured one by 4 percentage points in the median, but by 19 to 28 in copper, TiN and AuAl₂, and in an earlier test by 38 in VN."}, "notes": ["The spectrum is that of independent particles, without local fields or spin–orbit coupling. The free electrons' damping isn't calculated, but taken as 0.1 eV. The transitions between bands are smeared by 0.1 eV, and their lifetimes, which would smooth peaks and dips, are left out.", "A reflectance is a flat surface's at normal incidence, and the colour is that of its mirror reflection in daylight. They and ε are means over polarisations. The film is free-standing and has that mean ε, and the sunlight is AM1.5G. The sphere is far smaller than the wavelength, and a value for a range is a mean over photon energy. The dip is the lowest clear local minimum from 390 to 750 nm, and its place is only rough.", "r²SCAN puts the filled d bands of Cu too high, so any transitions from them begin too low, in a true metal by some tenths of an eV.", "The lowest plasmon is taken as the first energy at which ε₁ rises through zero with an ε₂ under 2, or under 5 if that zero is sharp. The strongest peak of energy loss can lie far higher. Over 8 eV ε₁ often grazes zero, so the plasmon can be many eV wide, and another zero could have counted. Its energy hasn't been tested against measurement."], "structure": {"cell": {"a": 4.01, "c": 4.056}, "sites": [["Y", "1a", 0, 0, 0], ["Cu", "1d", "1/3", "2/3", 0.5], ["Si", "1f", "2/3", "1/3", 0.5]], "relaxed_in": "r²SCAN", "starting_structure": "a calculated one from the Materials Project"}, "values": {"unscreened_plasma_energy_of_free_electrons_eV": 4.34, "least_unscreened_plasma_energy_over_polarisations_eV": 3.59, "polarisation_of_plasmon_and_onset": "across c", "lowest_plasmon_eV": 15.01, "interband_onset_eV": null, "reflectance_percent": {"450 nm": 20, "550 nm": 52, "633 nm": 66, "650 nm": 67}, "permittivity_at_633_nm": {"ε1": -6.4, "ε2": 7.4}, "dip_in_reflectance": {"wavelength_nm": 430, "reflectance_percent": 19}, "interband_ε2": {"0.5 eV": 21, "0.75 eV": 24, "1 eV": 35, "1.25 eV": 33, "1.5 eV": 21, "2 eV": 6.7, "3 eV": 3.9, "5 eV": 10}, "plasmonic_quality_−ε1/ε2_at_633_nm": 0.87, "colour_CIELAB": {"L*": 77, "a*": 3, "b*": 38, "C*": 38}, "sunlight_absorbed_by_an_opaque_piece_percent": 44, "daylight_through_a_10_nm_film_percent": 56, "width_of_hyperbolic_range_eV": 0.0, "absorption_of_a_small_sphere_in_water_um2_per_um3": {"400 to 700 nm": 29, "700 to 1350 nm": 4.7}, "mean_interband_ε2_from_800_to_2500_nm": 29}, "ground_state": {"method": "r²SCAN", "program": "dft", "energy_above_hull_meV_per_atom": 24, "magnetic_order": "none"}, "notes_on_the_results": {"notes": ["The free electrons' plasma energy is 4.34 eV (4.7 across c and 3.6 along c). The plasmon is given for light polarised across c, where the crystal conducts best. That polarisation's ε₁ first rises through zero at 2.58 eV, but with an ε₂ of 3.0 that is too damped to count as a plasmon. With such a loss a zero counts only if its width is under a fifth of its energy, and this one's width is 0.62 eV. The lowest zero that is sharp, or has little loss, is the plasmon at 15.01 eV.", "Up to 8 eV, the mean ε₂ of the transitions between bands has local peaks of 37 at 1.1 eV and 13 at 4.0 eV. For light polarised across c, the ε₂ of the transitions between bands is already over 1 at 0.3 eV, the lowest energy that is looked at, so no onset is given. A clear window, in which it stays under 1 just above the plasmon, is looked for only where the plasmon lies under 5 eV.", "At 633 nm, by axis, ε is −10 + 5.2i across c and 0.78 + 12i along c. Depending on the polarisation, it reflects 77% across c and 44% along c, a contrast of 33 points.", "Between 0.5 and 5 eV, a small sphere of it in water absorbs with its most prominent peak at 2.31 eV, where its cross-section for each volume is 56 μm² per μm³ and ε is −3.1 + 3.3i for the polarisation that absorbs most. The sphere's plasmon needs ε₁ near −3.5 and a small ε₂.", "From 0.66 eV to 2.58 eV, ε₁ is negative for one polarisation and positive for another, and that is the widest of several such stretches. But to count as hyperbolic it has to be larger in size than ε₂ in both, and no such range is 0.05 eV wide. Within that stretch it comes nearest at 0.68 eV, where ε is −14 + 38i across c and 2.8 + 7.0i along c.", "The remaining notes are on the crystal's structure and ground state.", "The crystal lies 24 meV per atom above another structure of this formula, a measured one (COD 1542223) in space group P6_3/mmc."]}, "run_times": {"this_property": ["r²SCAN single point with independent-particle optics (3 atoms, 11×11×11 k-mesh, 41 bands, k·p interpolation between the k-points): 43 s on 4 vCPUs (Intel Xeon)."]}}